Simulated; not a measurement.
{"material": "amorphous SiO₂/largely crystalline HfO₂ with an oxide layer of 75% Sn and 25% Tm", "family": "dipole layers between amorphous silica and largely crystalline hafnia", "design": {"dopant": "Sn", "codopant": "Tm", "share": 25}, "added_cations_1e14_per_cm2": {"Sn": 5.44, "Tm": 1.81}, "method": "Learned potentials made this structure. NEP89 quenched the two films, and PET-MAD relaxed them, and then, with every mass set to 25 u, melted the middle of the stack at 5000 K, held it at 3200 K for 4.5 ps, cooled it to 1400 K in 9 ps and then to 100 K, and relaxed it. r²SCAN in our DFT code at 500 eV (PAW, Γ point, dipole correction) then relaxed it for up to 12 steps, towards 0.12 eV/Å. Atoms tagged 0 stayed where the potentials put them, and those tagged 2 moved as one body. The undoped stacks' and crystalline oxides' values were calculated beforehand in our DFT code, with the same PAW files. A threshold shift is the vacuum step of a blank, which is the same stack with a layer of HfO₂, less this stack's. The learned potential is poor for open 4f shells, so it melted Lu in place of Tm, and only the DFT relaxation tells the two apart. There Tm is trivalent, with its 4f electrons held in the core, so their levels are left out of the gap.", "check_against_measurements": "This method missed its check: for six elements, differences between mean shifts were 0.32 V off, where 0.25 was allowed and predicting no change gives 0.44. That supports a large change's direction, and not its size. The other quantities are unchecked. No measured shift was compared for Sn. No measured shift was compared for Tm.", "limits": "There is no silicon channel, gate metal or fixed charge, and the layer was put at the interface by hand. The potentials have no explicit long-range electrostatics. PET-MAD's energies favour large dipoles more than r²SCAN's do, so it probably exaggerates differences between layers. The slab's free faces can set its gap. The melt's height is fixed by an assumed volume for each oxide, which the added thickness mostly repeats.", "note": "This is one small glass. Its step scatters from glass to glass by 0.6 to 1.2 V, depending on the layer, so only the mean of many is a prediction. A state's shares are as our DFT code divides it among the atoms, and another division would give other shares.", "caution": "Some of these results are doubtful; see the notes after them.", "zero_of_the_shifts": "The blank only adds HfO₂ to HfO₂, which should shift nothing, yet its vacuum step lies 0.26 ± 0.05 V from that of the stack with no layer, for an unknown cause. So the zero of these shifts is unsure by about that much, and those from the blank were mostly more negative than the measured ones. This layer's mean shift is negative from the blank and positive from the stack with no layer, so the calculation doesn't show which way it moves a threshold.", "threshold_shift_of_all_cells_V": {"mean": -0.07, "standard_error": 0.075, "cells": 117, "mean_from_the_stack_with_no_layer": 0.19}, "r2SCAN": {"vacuum_step_hafnia_less_silica_eV": -0.598, "slab_gap_eV": 2.013, "highest_filled_state_shares": {"O": 0.95, "Si": 0.0, "Hf": 0.05, "Sn": 0.0, "Tm": 0.0}, "lowest_empty_state_shares": {"O": 0.55, "Si": 0.05, "Hf": 0.0, "Sn": 0.39, "Tm": 0.0}, "threshold_shift_V": -0.679, "largest_force_left_eV_per_angstrom": 0.999, "dopants": {"Sn": {"effective_coordination_number": 4.68, "oxygen_bond_angstrom": 2.014, "share_of_its_oxygens_on_Si": 0.52, "share_of_its_oxygens_on_Hf": 0.44}, "Tm": {"effective_coordination_number": 4.91, "oxygen_bond_angstrom": 2.168, "share_of_its_oxygens_on_Si": 0.78, "share_of_its_oxygens_on_Hf": 0.11}}, "Si_O_Si_bridges": 37, "oxygens_on_one_Si": 22, "O_O_bonds": 0}, "structure_from_the_learned_potentials": {"cell_angstrom": [10.5, 10.5, 29.0], "elements": "O O O O O O Si O Si Si Si O O O O O Si Si Si O O O O O O Si Si Si O O O Si O O O O Si O O O O Si O O O O Si Si O O Si Si O O Si O O O O O Si Si Si Si O O O Si O O O Si O O Hf O O Hf Hf Hf O O O Hf O O O O Hf O O O Hf O O Hf O O O O Hf O Hf O O Hf O O O O O O Hf Hf Hf O Hf Hf O O O Hf Hf O Hf O O O Hf O Hf O O O O O O O O Hf Hf O O Hf Sn Tm Sn O O O O Sn Sn O Tm O O O O O O O O Sn O Sn O", "tags": "01000110010010111010110110011101111010000110111101110000110000011010101022221112112112212212212122211122122221112211111112221112121121212122221111111111111111111111111", "positions_angstrom": [[2.609, 7.785, 8.088], [7.792, 4.47, 10.555], [5.663, 5.964, 8.305], [4.306, 8.141, 6.14], [8.296, 1.01, 5.977], [8.643, 0.178, 12.528], [9.758, 10.018, 11.657], [8.242, 5.737, 7.3], [5.286, 4.387, 8.239], [0.546, 0.768, 15.382], [10.488, 8.053, 6.254], [6.395, 3.799, 7.23], [1.512, 5.668, 11.983], [2.153, 3.563, 5.52], [3.858, 6.457, 10.943], [1.34, 9.853, 9.024], [2.289, 6.137, 10.641], [8.825, 5.439, 5.814], [1.303, 8.251, 8.864], [3.838, 4.085, 7.577], [4.412, 1.007, 10.079], [6.661, 2.403, 11.732], [0.274, 1.742, 5.81], [5.451, 3.661, 9.652], [6.049, 7.134, 12.462], [6.728, 1.001, 6.307], [0.624, 3.317, 6.054], [4.822, 6.114, 12.222], [7.827, 6.869, 9.549], [9.435, 9.462, 10.11], [6.477, 1.127, 7.935], [5.621, 0.28, 9.145], [0.183, 0.75, 10.907], [6.6, 10.216, 10.254], [4.575, 1.213, 12.977], [6.797, 8.0, 7.324], [0.669, 4.283, 9.123], [1.538, 8.068, 5.736], [9.853, 0.628, 8.004], [2.889, 5.972, 6.065], [6.051, 10.086, 5.883], [7.227, 5.519, 18.977], [0.514, 3.014, 10.033], [4.785, 4.361, 5.16], [3.084, 10.045, 11.946], [2.074, 5.099, 9.423], [3.637, 1.025, 11.539], [10.428, 0.058, 9.391], [9.567, 6.902, 5.516], [10.005, 5.37, 9.461], [6.568, 7.974, 13.785], [8.719, 5.775, 10.349], [9.976, 4.324, 5.484], [4.895, 9.647, 8.205], [7.15, 6.618, 8.117], [6.222, 2.207, 5.323], [6.163, 7.194, 15.14], [1.409, 7.501, 10.297], [7.487, 4.775, 5.051], [0.604, 3.731, 7.608], [3.409, 4.463, 6.043], [5.507, 8.925, 6.886], [6.265, 3.812, 5.609], [6.422, 3.735, 10.957], [3.915, 5.69, 13.471], [0.049, 7.833, 7.906], [0.211, 9.005, 12.43], [2.859, 7.511, 6.505], [9.095, 6.366, 11.789], [9.984, 9.557, 5.905], [5.759, 9.402, 13.656], [9.77, 0.587, 6.398], [8.846, 3.474, 21.935], [1.853, 8.725, 21.942], [7.096, 10.138, 22.42], [3.596, 1.079, 23.949], [7.377, 7.095, 19.412], [0.169, 0.723, 18.863], [1.858, 3.466, 19.778], [5.348, 2.226, 23.523], [5.005, 7.759, 18.14], [6.995, 9.544, 16.646], [3.602, 8.77, 23.9], [0.037, 5.92, 17.925], [1.73, 0.266, 14.415], [1.849, 6.003, 22.132], [7.099, 6.329, 23.944], [10.38, 7.34, 19.603], [7.098, 4.888, 22.419], [1.849, 3.475, 21.938], [0.17, 2.145, 20.29], [5.351, 3.472, 21.936], [3.597, 10.138, 22.424], [0.498, 3.678, 18.14], [8.848, 8.722, 21.938], [1.634, 3.268, 16.388], [0.1, 6.329, 23.947], [5.347, 0.751, 22.135], [7.098, 1.08, 23.945], [5.488, 3.666, 15.171], [9.154, 3.451, 19.765], [0.16, 4.744, 20.309], [8.847, 2.226, 23.52], [3.599, 3.52, 23.894], [8.635, 4.978, 18.289], [1.85, 7.474, 23.524], [1.848, 0.752, 22.134], [0.098, 1.08, 23.947], [3.6, 6.327, 23.945], [8.778, 1.714, 18.712], [3.412, 4.709, 20.283], [3.665, 7.373, 20.17], [0.098, 10.139, 22.423], [3.598, 4.888, 22.418], [8.838, 8.518, 19.791], [0.118, 9.81, 20.33], [3.233, 0.42, 17.716], [3.836, 5.996, 18.631], [3.246, 4.112, 17.85], [3.396, 8.02, 14.544], [2.317, 1.64, 19.086], [5.349, 7.475, 23.52], [1.848, 2.225, 23.522], [0.097, 8.771, 23.898], [5.094, 8.877, 19.833], [3.484, 9.877, 20.361], [9.504, 7.292, 16.904], [8.848, 0.75, 22.132], [1.809, 8.259, 19.841], [5.346, 8.723, 21.936], [4.812, 8.124, 16.181], [7.058, 9.853, 20.103], [5.349, 6.0, 22.13], [0.76, 6.965, 14.407], [7.096, 8.771, 23.895], [1.878, 9.486, 18.29], [7.098, 3.522, 23.896], [7.342, 4.555, 20.295], [0.095, 3.522, 23.894], [0.098, 4.89, 22.42], [8.849, 7.475, 23.523], [8.849, 6.002, 22.132], [9.072, 9.781, 18.245], [7.13, 0.417, 18.177], [4.996, 3.382, 17.003], [4.247, 3.428, 13.588], [2.471, 6.108, 14.931], [6.31, 2.144, 17.733], [2.563, 4.044, 14.74], [0.317, 2.36, 15.127], [3.418, 2.06, 16.5], [0.2, 7.082, 12.592], [8.698, 8.76, 15.917], [5.836, 5.131, 18.188], [6.64, 0.392, 12.2], [8.173, 8.203, 14.013], [5.5, 4.63, 11.997], [9.75, 10.326, 15.401], [1.087, 5.289, 16.337], [3.706, 6.42, 16.5], [4.012, 10.004, 15.975], [5.091, 10.425, 18.443], [1.896, 6.568, 18.554], [0.659, 2.655, 12.017], [1.074, 0.973, 16.964], [3.493, 9.934, 13.944], [2.743, 2.366, 11.738]]}, "structure_after_r2SCAN": {"cell_angstrom": [10.5, 10.5, 29.0], "elements": "O O O O O O Si O Si Si Si O O O O O Si Si Si O O O O O O Si Si Si O O O Si O O O O Si O O O O Si O O O O Si Si O O Si Si O O Si O O O O O Si Si Si Si O O O Si O O O Si O O Hf O O Hf Hf Hf O O O Hf O O O O Hf O O O Hf O O Hf O O O O Hf O Hf O O Hf O O O O O O Hf Hf Hf O Hf Hf O O O Hf Hf O Hf O O O Hf O Hf O O O O O O O O Hf Hf O O Hf Sn Tm Sn O O O O Sn Sn O Tm O O O O O O O O Sn O Sn O", "tags": "01000110010010111010110110011101111010000110111101110000110000011010101022221112112112212212212122211122122221112211111112221112121121212122221111111111111111111111111", "positions_angstrom": [[2.609, 7.785, 8.088], [7.812, 4.224, 10.378], [5.663, 5.964, 8.305], [4.306, 8.141, 6.14], [8.296, 1.01, 5.977], [8.609, 0.224, 12.405], [9.621, 9.931, 11.538], [8.242, 5.737, 7.3], [5.286, 4.387, 8.239], [0.338, 0.791, 14.66], [10.488, 8.053, 6.254], [6.395, 3.799, 7.23], [1.454, 5.778, 12.209], [2.153, 3.563, 5.52], [3.736, 6.535, 10.966], [1.315, 9.796, 9.037], [2.173, 6.144, 10.779], [8.825, 5.439, 5.814], [1.3, 8.188, 8.875], [3.838, 4.085, 7.577], [4.351, 1.054, 9.886], [6.359, 2.46, 11.825], [0.274, 1.742, 5.81], [5.4, 3.559, 9.594], [6.101, 7.147, 12.235], [6.728, 1.001, 6.307], [0.624, 3.317, 6.054], [4.826, 6.172, 12.118], [7.798, 6.758, 9.59], [9.282, 9.469, 9.991], [6.477, 1.127, 7.935], [5.608, 0.299, 9.097], [0.145, 0.661, 10.864], [6.515, 10.275, 10.289], [4.419, 0.961, 12.778], [6.797, 8.0, 7.324], [0.629, 4.238, 9.174], [1.538, 8.068, 5.736], [9.853, 0.628, 8.004], [2.889, 5.972, 6.065], [6.051, 10.086, 5.883], [7.143, 5.418, 18.474], [0.349, 3.101, 10.266], [4.785, 4.361, 5.16], [2.97, 9.892, 11.547], [2.003, 4.991, 9.64], [3.579, 0.854, 11.29], [10.387, -0.038, 9.333], [9.567, 6.902, 5.516], [9.964, 5.327, 9.379], [6.743, 7.854, 13.544], [8.677, 5.595, 10.306], [9.976, 4.324, 5.484], [4.895, 9.647, 8.205], [7.15, 6.618, 8.117], [6.222, 2.207, 5.323], [6.319, 7.027, 14.86], [1.288, 7.417, 10.28], [7.487, 4.775, 5.051], [0.604, 3.731, 7.608], [3.409, 4.463, 6.043], [5.507, 8.925, 6.886], [6.265, 3.812, 5.609], [6.38, 3.705, 10.866], [4.04, 5.494, 13.345], [0.049, 7.833, 7.906], [0.066, 8.884, 12.228], [2.859, 7.511, 6.505], [9.021, 5.987, 11.822], [9.984, 9.557, 5.905], [5.968, 9.288, 13.606], [9.77, 0.587, 6.398], [8.709, 3.369, 21.415], [1.716, 8.62, 21.422], [6.959, 10.033, 21.9], [3.459, 0.974, 23.429], [7.286, 6.99, 18.908], [0.131, 0.644, 18.3], [1.69, 3.387, 19.327], [5.211, 2.121, 23.003], [4.932, 7.701, 17.637], [6.902, 9.525, 16.198], [3.464, 8.665, 23.38], [-0.027, 5.783, 17.413], [1.597, 0.313, 13.788], [1.712, 5.898, 21.612], [6.962, 6.224, 23.424], [10.279, 7.229, 19.089], [6.961, 4.783, 21.899], [1.712, 3.37, 21.418], [0.062, 2.038, 19.769], [5.214, 3.367, 21.416], [3.46, 10.033, 21.903], [0.5, 3.695, 17.623], [8.711, 8.618, 21.418], [1.787, 3.196, 16.016], [-0.038, 6.224, 23.426], [5.209, 0.646, 21.614], [6.961, 0.975, 23.425], [5.639, 3.446, 14.87], [8.993, 3.318, 19.282], [0.001, 4.629, 19.786], [8.71, 2.121, 23.0], [3.462, 3.416, 23.374], [8.537, 4.835, 17.799], [1.713, 7.369, 23.004], [1.711, 0.648, 21.614], [-0.04, 0.976, 23.427], [3.463, 6.222, 23.425], [8.757, 1.588, 18.154], [3.245, 4.652, 19.716], [3.514, 7.341, 19.637], [-0.039, 10.035, 21.903], [3.461, 4.783, 21.898], [8.741, 8.388, 19.331], [-0.037, 9.736, 19.796], [3.206, 0.287, 17.338], [3.71, 5.98, 18.101], [3.241, 4.092, 17.249], [3.576, 7.87, 13.813], [2.106, 1.636, 18.389], [5.212, 7.37, 23.0], [1.711, 2.121, 23.002], [-0.04, 8.666, 23.378], [4.995, 8.78, 19.327], [3.327, 9.837, 19.69], [9.334, 7.064, 16.424], [8.711, 0.645, 21.612], [1.644, 8.236, 19.293], [5.209, 8.618, 21.415], [4.814, 8.033, 15.662], [6.991, 9.746, 19.594], [5.212, 5.895, 21.61], [0.834, 7.313, 14.363], [6.958, 8.666, 23.375], [1.573, 9.592, 17.746], [6.961, 3.417, 23.376], [7.2, 4.444, 19.778], [-0.042, 3.417, 23.373], [-0.039, 4.785, 21.9], [8.712, 7.37, 23.003], [8.712, 5.897, 21.612], [9.004, 9.613, 17.674], [7.078, 0.351, 17.758], [5.054, 3.275, 16.681], [4.445, 3.304, 13.266], [2.366, 6.009, 14.413], [6.321, 2.167, 17.616], [2.505, 3.775, 14.223], [0.019, 2.24, 13.787], [3.534, 1.902, 16.152], [-0.197, 7.061, 12.766], [8.698, 8.77, 15.758], [5.738, 5.095, 17.677], [6.575, 0.4, 12.247], [8.389, 7.992, 13.75], [5.564, 4.76, 11.764], [9.657, 10.261, 14.905], [1.007, 5.124, 15.725], [3.605, 6.434, 15.975], [3.71, 9.79, 15.576], [5.073, 10.348, 17.961], [1.789, 6.594, 17.949], [0.775, 2.257, 11.963], [0.745, 1.354, 16.141], [3.289, 9.802, 13.56], [2.673, 2.211, 11.53]]}, "notes_on_the_results": {"known_limit": "Where our DFT code holds a lanthanide's 4f shell in the core, it uses pslibrary's PAW files with an added f projector. That projector was set by agreement with VASP, so a repeat in VASP isn't wholly independent. "}, "run_times": ["melt and quench of 2 cells with the learned potential PET-MAD, 64 runs (167 atoms): 2,134 to 5,450 s each on 4 vCPUs (AMD EPYC, Intel Xeon).", "r²SCAN relaxation in our DFT code, 127 runs (167 atoms): 148 to 1,973 s each on 16 vCPUs (AMD EPYC, Intel Xeon).", "HSE06 single point in our DFT code, 4 runs (167 atoms): 492 to 807 s each on 16 vCPUs (AMD EPYC)."]}